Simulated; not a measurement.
{"formula": "YHfAu4", "space_group": "P4/mmm", "property": "plasma frequency and Fermi velocity", "method": {"name": "r²SCAN", "program": "The DFT code and BoltzTraP2 26.3.1", "known_error": "In our tests on 28 metals, its plasma frequencies missed the measured ones by 13% in the median and were mostly too high, most of all in the magnets Fe and FeSn, at 1.7 and 2.6 times the measured."}, "notes": ["BoltzTraP2 interpolated the bands from 400 irreducible k-points. The sums over the Fermi surface are at 300 K, without spin–orbit coupling. The plasma frequency is Drude's, unscreened. All electrons are taken to have one mean free path λ, which isn't calculated. Correlations that make electrons heavier are left out."], "structure": {"cell": {"a": 3.623, "c": 8.908}, "sites": [["Y", "1a", 0, 0, 0], ["Hf", "1d", 0.5, 0.5, 0.5], ["Au", "2g", 0, 0, 0.341], ["Au", "2h", 0.5, 0.5, 0.1762]], "relaxed_in": "r²SCAN", "starting_structure": "a calculated one from the Open Quantum Materials Database"}, "values": {"plasma_frequency_eV": 3.86, "rms_fermi_velocity_1e5_m_per_s": 6.63, "resistivity_times_mean_free_path_1e-16_ohm_m2": 22.5, "lowest_plasma_frequency_eV": 2.23, "highest_plasma_frequency_eV": 4.45, "resistivity_times_mean_free_path_along_best_axis_1e-16_ohm_m2": 17.0, "resistivity_times_mean_free_path_along_worst_axis_1e-16_ohm_m2": 64.9}, "ground_state": {"method": "r²SCAN", "program": "dft", "energy_above_hull_meV_per_atom": 3, "magnetic_order": "none"}, "notes_on_the_results": {"notes": ["The plasma frequency is 4.45 eV in the ab plane and 2.23 along c, with a root mean square of 3.86. On their own k-mesh, these sums have 0.25 states per eV and atom at the Fermi level.", "The resistivity times λ is 17.0 × 10⁻¹⁶ Ω m² in the ab plane and 64.9 along c, with a harmonic mean of 22.5."]}, "run_times": {"this_property": ["r²SCAN single point with band energies, 2 runs (6 atoms, 384 k-points): 13 s (bands at 72 k-points) and 15 s (bands at 165 k-points) on 4 vCPUs (AMD EPYC).", "r²SCAN single point with band energies, 3 runs (6 atoms, 384 k-points): from 8 s to 10 s (both of those: bands at 320 k-points) on 16 vCPUs (AMD EPYC), summing to 28 s.", "BoltzTraP2, band interpolation and Boltzmann transport, 3 runs (6 atoms): from 6 s (3 bands, 72 irreducible k-points) to 7 s (4 bands, 400 irreducible k-points) on 4 vCPUs (AMD EPYC), summing to 20 s.", "Together these used 11 vCPU-minutes."]}}